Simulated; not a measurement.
{"formula": "RhIr2Te6", "space_group": "C2/m", "property": "plasma frequency and Fermi velocity", "method": {"name": "r²SCAN", "program": "The DFT code and BoltzTraP2 26.3.1", "known_error": "In our tests on 28 metals, its plasma frequencies missed the measured ones by 13% in the median and were mostly too high, most of all in the magnets Fe and FeSn, at 1.7 and 2.6 times the measured."}, "notes": ["BoltzTraP2 interpolated the bands from 1908 irreducible k-points. The sums over the Fermi surface are at 300 K, without spin–orbit coupling. The plasma frequency is Drude's, unscreened. All electrons are taken to have one mean free path λ, which isn't calculated. Correlations that make electrons heavier are left out."], "values": {"plasma_frequency_eV": 2.29, "rms_fermi_velocity_1e5_m_per_s": 4.73, "resistivity_times_mean_free_path_1e-16_ohm_m2": 47.4, "lowest_plasma_frequency_eV": 1.35, "highest_plasma_frequency_eV": 2.89, "resistivity_times_mean_free_path_along_best_axis_1e-16_ohm_m2": 32.4, "resistivity_times_mean_free_path_along_worst_axis_1e-16_ohm_m2": 120}, "structure": {"cell": {"a": 20.03, "b": 4.027, "c": 5.412, "beta": 90.28}, "sites": [["Rh", "2a", 0, 0, 0], ["Ir", "4i", 0.3407, 0, 0.5064], ["Te", "4i", 0.1205, 0, 0.2114], ["Te", "4i", 0.2184, 0, 0.7371], ["Te", "4i", 0.4561, 0, 0.2814]], "relaxed_in": "r²SCAN", "starting_structure": "a calculated one, made by putting other elements into a structure from the Materials Project or the Crystallography Open Database and relaxing it with the learned potential PET-OMat"}, "ground_state": {"method": "r²SCAN", "program": "dft", "energy_above_hull_meV_per_atom": 2, "magnetic_order": "none"}, "notes_on_the_results": {"notes": ["The plasma frequency is 2.89 eV at 28° from [10−1], 2.37 along b and 1.35 at 31° from [101], with a root mean square of 2.29. On their own k-mesh, these sums have 0.22 states per eV and atom at the Fermi level.", "The resistivity times λ is 32.4 × 10⁻¹⁶ Ω m² at 27° from [10−1], 41.5 along b and 120 at 33° from [101], with a harmonic mean of 47.4."]}, "run_times": {"this_property": ["r²SCAN single point with band energies, 8 runs (9 atoms, 200 k-points): from 11 s (bands at 112 k-points) to 41 s (bands at 954 k-points) on 16 vCPUs (AMD EPYC), summing to 3.0 min.", "BoltzTraP2, band interpolation and Boltzmann transport, 4 runs (9 atoms, 3 bands): from 3 s (112 irreducible k-points) to 22 s (1,908 irreducible k-points) on 4 vCPUs (AMD EPYC), summing to 33 s.", "Together these used 50 vCPU-minutes."]}}